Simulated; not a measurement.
{"formula": "V2O5", "space_group": "Pmmn", "property": "a calculation that gave no result", "of": {"calculation": "a core-hole calculation", "settings": {"element": "V", "functional": "hse06"}}, "method": {"name": "a core-hole calculation in HSE06, for the crystal as relaxed in r²SCAN+rVV10", "program": "dft"}, "notes": ["The remaining notes are on the crystal's structure and ground state.", "A real form can lie above another if it is made at high pressure or temperature. DFT can also misrank two forms, as r²SCAN puts rutile above anatase, and hcp Co above bcc.", "In our tests on thirteen oxides of pentavalent V, the gap in r²SCAN was from 13% narrower than the measured one to 30% wider, and more often wider."], "caution": "The crystal's structure or ground state is in some doubt; see the notes after the results.", "structure": {"origin_choice": 2, "cell": {"a": 3.535, "b": 11.564, "c": 4.222}, "sites": [["V", "4e", 0.25, 0.1018, 0.1118], ["O", "2a", 0.25, 0.25, 1.0064], ["O", "4e", 0.25, 0.1032, 0.4852], ["O", "4e", 0.25, 0.5687, 0.9962]], "relaxed_in": "r²SCAN+rVV10", "starting_structure": "a measured one from the Crystallography Open Database"}, "ground_state": {"method": "r²SCAN+rVV10", "program": "dft", "energy_above_hull_meV_per_atom": 13, "magnetic_order": "none"}, "notes_on_the_results": {"notes": ["The DFT code gave no binding energy, since with the hole the supercell's moments or occupations changed by more than it allows for a hole.", "The remaining notes are on the crystal's structure and ground state.", "The crystal lies 13 meV per atom above another structure of this formula, one from our own calculations in space group P4/n."]}, "run_times": {"this_calculation": ["HSE06 single point (14 atoms, 24 k-points): 10 s on 16 vCPUs (AMD EPYC).", "r²SCAN DFPT permittivity and Born charges with their ground state (14 atoms, 112 k-points, further k-points of its own for the field's response): 10 s on 16 vCPUs (AMD EPYC).", "pydefect, image-charge correction: 2 s on 4 vCPUs (AMD EPYC).", "HSE06 ΔSCF core-level binding energy from a ground state and a spin-polarised core-hole run, with its final state rejected (84 atoms, 4 k-points): 48 min on 32 vCPUs (AMD EPYC).", "Together these used 26 vCPU-hours."]}}